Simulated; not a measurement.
{"formula": "MnSbTe2I", "space_group": "C2/m", "property": "electric field gradients and quadrupole couplings", "method": {"name": "r²SCAN+rVV10", "program": "dft", "known_error": "In our tests on 74 crystals, none a known magnet or with a U, 83 quadrupole couplings lay typically 10% from the measured ones, but small ones can be far off, and in four salts with nearly degenerate d orbitals Fe's Mössbauer splittings were mostly 1.6 to 3 times too large."}, "notes": ["The gradients are for atoms at rest. Vzz is the tensor's principal value of largest size. A coupling is the size of eQVzz/h, for the isotope's tabulated quadrupole moment Q (Stone, IAEA, INDC(NDS)-0833, 2021). A site's number counts its element's sites in the structure's order.", "Spin–orbit coupling is left out, which can move the gradients at and beside Sb, Te and I. In our tests it moved some heavy elements' by next to nothing, and Bi's in Bi₂Se₃ by over half.", "The gradients are those of the magnetic state, whose order, uneven filling of the orbitals or slight distortion can give a site a gradient or an asymmetry that the structure's symmetry forbids. Where it makes a site's atoms differ, the largest is given. An NQR line leaves out the hyperfine field of that order, which would split it.", "The remaining notes are on the crystal's structure and ground state.", "Without a U, the gap in r²SCAN+rVV10 of a compound with moments on an open d shell can be several times too narrow.", "With spin–orbit coupling a gap in r²SCAN+rVV10 is usually too narrow, so it needn't be nearer the real one than the gap without.", "r²SCAN+rVV10 can choose the wrong magnetic order, or give one to a crystal that really has none."], "caution": "The crystal's structure or ground state is in some doubt; see the notes after the results.", "structure": {"cell": {"a": 13.977, "b": 4.22, "c": 10.673, "beta": 89.51}, "sites": [["Mn", "2a", 0, 0, 0], ["Mn", "2c", 0, 0, 0.5], ["Sb", "4i", 0.2877, 0, 0.187], ["Te", "4i", 0.0735, 0, 0.7538], ["Te", "4i", 0.3633, 0, 0.9404], ["I", "4i", 0.3692, 0, 0.5726]], "relaxed_in": "r²SCAN+rVV10", "starting_structure": "a calculated one, made by putting other elements into a structure from the Materials Project or the Crystallography Open Database and relaxing it with the learned potential PET-OMat"}, "values": {"sites": {"Mn1": {"Vzz_1e21_V_per_m2": -2.29, "asymmetry": 0.05, "isotope": "55Mn", "quadrupole_coupling_size_MHz": 18.2, "highest_NQR_line_MHz": 5.47}, "Mn2": {"Vzz_1e21_V_per_m2": -0.53, "asymmetry": 0.78, "isotope": "55Mn", "quadrupole_coupling_size_MHz": 4.21, "highest_NQR_line_MHz": 1.15}, "Sb": {"Vzz_1e21_V_per_m2": -13.7, "asymmetry": 0.1, "isotope": "121Sb", "quadrupole_coupling_size_MHz": 180, "highest_NQR_line_MHz": 53.8}, "Te1": {"Vzz_1e21_V_per_m2": -30.8, "asymmetry": 0.16}, "Te2": {"Vzz_1e21_V_per_m2": 36.3, "asymmetry": 0.26}, "I": {"Vzz_1e21_V_per_m2": -17.0, "asymmetry": 0.39, "Vzz_axis": "at 84° to its shortest bond (to Mn)", "isotope": "127I", "quadrupole_coupling_size_MHz": 282, "highest_NQR_line_MHz": 82.3}}}, "ground_state": {"method": "r²SCAN+rVV10", "program": "dft", "energy_above_hull_meV_per_atom": 10, "magnetic_order": "antiferromagnetic"}, "notes_on_the_results": {"notes": ["By Löwdin's projections, I's p orbital along the axis of Vzz holds 1.90 electrons, and the two across it 1.81 each on average. These counts move charge from anions to cations, so they compare only between sites with like neighbours, and to about 0.03 electron. In our tests an imbalance of under 0.2 electron followed the gradient poorly.", "The remaining notes are on the crystal's structure and ground state.", "The ground state's band edges weren't searched for again with spin–orbit coupling, so its gap with that may be too wide."]}, "run_times": {"this_property": ["r²SCAN+rVV10 single point with electric field gradients (20 atoms, 72 k-points, spin-polarised): 31 s on 16 vCPUs (AMD EPYC).", "r²SCAN+rVV10 single point (20 atoms, 72 k-points, spin-polarised): 83 s on 16 vCPUs (Intel Xeon).", "Together these used 30 vCPU-minutes."]}}